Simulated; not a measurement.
{"property": "segregation of a dopant, solute or vacancy to a planar fault", "host": "Rh", "host_structure": "fcc", "fault": "coherent twin boundary on (1 1 1)", "guest": "Os on a site of Rh", "series": ["Guests on sites of Rh at the coherent twin boundary on (1 1 1) in fcc Rh"], "definition": "A segregation energy is that of the cell with the guest at a site, less that with it at the reference, 8.8 Å from the fault's middle. A negative one means that the fault binds the guest.", "method": "r²SCAN, with plane waves and PAW, in a fixed periodic cell of 192 sites, in which the faults lie 18 Å apart and the guest 9.3 Å from its images. The learned potential PET-MAD, which knows no charge, relaxed 15 starts, with the guest or its neighbours pushed off each site. r²SCAN relaxed every atom, from each ideal site, keeping each start's symmetry. The plane waves faded out smoothly about a cutoff of 540 eV, with Gaussian smearing of 0.2 eV, and energies are taken to zero width. It was relaxed on 4×4×1 k-points, and its energy is on 7×7×2. The DFT code's search for lower electronic states ran on each final structure, on the coarser mesh, and included magnetic ones. PBEsol and RPBE repeated the main sites as single points on r²SCAN's structures, at 360 and 360 eV. The structures were scaled by 0.995 for PBEsol and 1.014 for RPBE, which brings the pure host to that functional's own volume. There is no spin–orbit coupling, and no vibration or temperature. Neighbours are listed out to 3.28 Å, or to 1.22 times the nearest one's distance if that is more.", "known_errors": "No segregation energy has been checked directly. The changes that they imply in an intrinsic fault's energy missed their check against four measured alloys of Cu and Ag, with 5 to 10% of solute: all fell, as measured, but the median error was 75% (8 mJ/m²), and the three of Cu fell too far. Wider or longer cells, or denser k-meshes, moved the energies of ten substitutional solutes in nonmagnetic elemental metals by 0.005 eV (5%) on average, and at most by 0.02. Larger cells weren't tried in compounds. A search with three times the starts and no symmetry changed one of 13 cases drawn at random, none of them an interstitial, by over 0.01 eV. That was Ni in TiN, by 0.06, which can leave its site in several directions. A metal's expansion is an estimate, corrected by the finer mesh's stress and a guessed stiffness, and can differ by 0.05 Å from its relaxed structure's.", "segregation_energy_on_the_site_nearest_the_fault's_middle_eV": {"r2SCAN": -0.044, "PBEsol": -0.033, "RPBE": -0.033}, "agreement": "The methods agree on the sign. They span 0.011, or 30% of their mean size.", "sites": [{"height_ang": 0.0, "segregation_energy_eV": {"r2SCAN": -0.044, "PBEsol": -0.033, "RPBE": -0.033}, "r2SCAN": {"without_the_guest": {"stacking": "hexagonal", "neighbours_ang": "6 Rh at 2.688, 6 Rh at 2.693", "bader_charge_e": -0.01}, "neighbours_ang": "6 Rh at 2.664, 6 Rh at 2.675", "move_off_the_site_ang": 0.0, "bader_charge_e": 0.17, "segregation_on_the_coarser_mesh_eV": -0.051}}, {"height_ang": -2.2, "segregation_energy_eV": {"r2SCAN": -0.036, "PBEsol": -0.033, "RPBE": -0.029}, "r2SCAN": {"without_the_guest": {"stacking": "cubic", "neighbours_ang": "3 Rh at 2.682, 6 Rh at 2.688, 3 Rh at 2.693", "bader_charge_e": 0.01}, "neighbours_ang": "12 Rh at 2.669", "move_off_the_site_ang": 0.01, "bader_charge_e": 0.19, "segregation_on_the_coarser_mesh_eV": -0.043}}, {"height_ang": -4.39, "segregation_energy_eV": {"r2SCAN": -0.018}, "r2SCAN": {"without_the_guest": {"stacking": "cubic", "neighbours_ang": "3 Rh at 2.682, 9 Rh at 2.688", "bader_charge_e": 0.0}, "neighbours_ang": "3 Rh at 2.662, 9 Rh at 2.670", "move_off_the_site_ang": 0.0, "bader_charge_e": 0.18, "segregation_on_the_coarser_mesh_eV": -0.021}}, {"height_ang": -6.58, "segregation_energy_eV": {"r2SCAN": 0.003}, "r2SCAN": {"without_the_guest": {"stacking": "cubic", "neighbours_ang": "12 Rh at 2.688", "bader_charge_e": 0.0}, "neighbours_ang": "12 Rh at 2.669", "move_off_the_site_ang": 0.0, "bader_charge_e": 0.18, "segregation_on_the_coarser_mesh_eV": 0.001}}, {"height_ang": -8.78, "role": "the reference", "stands_at_eV": 0.0, "r2SCAN": {"without_the_guest": {"stacking": "cubic", "neighbours_ang": "12 Rh at 2.688", "bader_charge_e": 0.0}, "neighbours_ang": "12 Rh at 2.669", "move_off_the_site_ang": 0.0, "bader_charge_e": 0.18}}], "change_in_the_fault's_energy_for_each_percent_of_those_sites_mJ_per_m2": {"about": "It's an estimate for dilute guests spread at random, with no segregation. One part sums the energies on the 5 atomic planes of Rh nearest the fault, and is uncertain by about 0.6, from the reference alone. The other is from the fault's own stress, as each per cent changes the lattice by +0.006%, taken as alike along all axes.", "r2SCAN": -3.9, "its_parts": {"from_the_sites": -3.9, "from_the_lattice": 0.0}}, "relaxation_volume_at_the_reference_from_the_cell's_pressure_r2SCAN_ang3": 0.2, "clean_fault_r2SCAN": {"energy_mJ_per_m2": 118, "expansion_along_the_normal_ang": 0.0, "volume_for_each_site_ang3": 13.73}, "perfect_crystal_r2SCAN": {"space_group": "Fm-3m (225)", "unstrained_cell_to_which_the_indices_refer": {"a_ang": 3.801, "b_ang": 3.801, "c_ang": 3.801, "alpha": 90.0, "beta": 90.0, "gamma": 90.0}, "bulk_modulus_at_fixed_shape_and_sites_GPa": 281}, "structures_r2SCAN": {"about": "The atoms are those nearest the guest, in Å from it, with z along the fault's normal.", "cell_ang": [[8.063, -4.655, 0.0], [0.0, 9.311, 0.0], [0.0, 0.0, 35.118]], "at_a_height_of_0.0_ang": ["Os 0.000 0.000 0.000", "Rh -1.332 0.769 -2.175", "Rh -1.332 0.769 2.175", "Rh 0.000 -1.538 -2.175", "Rh 0.000 -1.538 2.175", "Rh 1.332 0.769 -2.175", "Rh 1.332 0.769 2.175", "Rh 1.336 2.318 0.000", "Rh 2.675 -0.002 0.000", "Rh -1.340 -2.316 0.000", "Rh 1.340 -2.316 0.000", "Rh -2.675 -0.002 0.000", "Rh -1.336 2.318 0.000", "Rh -2.698 -1.558 -2.205", "Rh -2.698 -1.558 2.205", "Rh 2.698 -1.558 -2.205", "Rh 2.698 -1.558 2.205", "Rh 0.000 3.115 -2.205", "Rh 0.000 3.115 2.205", "Rh -1.343 -0.776 -4.382", "Rh -1.343 -0.776 4.382", "Rh 0.000 1.551 -4.382", "Rh 0.000 1.551 4.382", "Rh 1.343 -0.776 -4.382", "Rh 1.343 -0.776 4.382", "Rh 4.029 2.326 0.000", "Rh 0.000 -4.652 0.000", "Rh -4.029 2.326 0.000", "Rh 4.030 0.775 -2.200", "Rh 4.030 0.775 2.200"], "at_the_reference": ["Os 0.000 0.000 0.000", "Rh 1.334 0.770 -2.179", "Rh 1.335 2.311 0.000", "Rh 2.669 0.000 0.000", "Rh -1.334 -0.770 2.179", "Rh -1.335 -2.311 0.000", "Rh 1.334 -0.770 2.179", "Rh 0.000 -1.541 -2.179", "Rh 1.335 -2.311 0.000", "Rh -2.669 0.000 0.000", "Rh 0.000 1.541 2.179", "Rh -1.334 0.770 -2.179", "Rh -1.335 2.311 0.000", "Rh 2.696 1.557 2.201", "Rh -2.696 -1.557 -2.201", "Rh 0.000 -3.113 2.201", "Rh 2.696 -1.557 -2.201", "Rh -2.696 1.557 2.201", "Rh 0.000 3.113 -2.201", "Rh -4.031 -0.776 2.194", "Rh 2.687 3.103 -2.194", "Rh -2.687 -3.103 2.194", "Rh 4.031 0.776 -2.194", "Rh -1.344 -3.878 -2.194", "Rh 2.687 -3.103 2.194", "Rh 1.344 -3.878 -2.194", "Rh 4.031 -0.776 2.194", "Rh -4.031 0.776 -2.194", "Rh -1.344 3.878 2.194", "Rh -2.687 3.103 -2.194"]}, "run_times": ["r²SCAN relaxation of the perfect crystal, in the DFT code (1 atoms): 13 s on 8 vCPUs (AMD EPYC).", "r²SCAN relaxation of a fault, with single points of it and of the perfect crystal, in the DFT code (16 atoms): 461 s on 16 vCPUs (AMD EPYC).", "a search of a guest's sites and forms on the learned potential PET-MAD (192 atoms): 73 s on 16 vCPUs (Intel Xeon).", "r²SCAN runs of the wide cell without a guest, in the DFT code, 2 runs (192 atoms): 321 to 958 s each on 16 vCPUs (AMD EPYC, Intel Xeon).", "r²SCAN relaxation and single point of a guest at one site, in the DFT code, 5 runs (192 atoms): 1,980 to 9,532 s each on 32 vCPUs (AMD EPYC, Intel Xeon).", "PBEsol search for the perfect crystal's volume, in the DFT code (1 atoms): 7 s on 8 vCPUs (AMD EPYC).", "PBEsol single points on r²SCAN's structures, in the DFT code, 3 runs (192 atoms): 1,048 to 2,217 s each on 16 vCPUs (Intel Xeon, Intel Xeon 6975P-C).", "RPBE search for the perfect crystal's volume, in the DFT code (1 atoms): 8 s on 8 vCPUs (AMD EPYC).", "RPBE single points on r²SCAN's structures, in the DFT code, 3 runs (192 atoms): 1,577 to 2,270 s each on 16 vCPUs (AMD EPYC 9755, Intel Xeon 6975P-C)."]}